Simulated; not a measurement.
{"formula": "YIr6Ge4", "space_group": "P-6m2", "property": "relaxed structure and formation energy", "method": {"name": "r²SCAN", "program": "our DFT code", "known_error": "On alloys and other crystals with few anions or none in our tests, it missed measured formation enthalpies by 0.05 eV per atom and volumes by 1.5% on average. Its competing phases and elements may have used any of our builds. Put on one zero, their energies agreed within 0.13 meV per atom in nine of ten, but about one magnetic run in fifty ended in another state."}, "notes": ["A learned potential took the relaxation's first steps, and DFT finished it. No distortion of lower symmetry was looked for, except any that an order of spins or orbitals brings, so the crystal may be unstable against one.", "The values with spin–orbit coupling rest on a further run, with no atom moved. All the others leave it out. In our tests on six compounds, our DFT code and VASP differed by 0.01 eV per atom on average in the coupling's effect on the formation energy.", "The hull is built from a list of measured and predicted phases of these elements, in the same method. Most of those were relaxed by a learned potential and then loosely by DFT, which in a few left the potential's cell as it was.", "In our tests the cohesive energies of 22 transition metals missed by 0.4 eV per atom on average, and a compound carries its elements' errors in proportion.", "The states at the Fermi level are averaged over about 0.1 eV.", "A label such as Ir1 counts that element's sites, in the structure's order.", "The formation energy is relative to hcp Y (ferromagnetic in r²SCAN, unlike the real metal; the moments lower that metal by about 40 meV per Y atom), fcc Ir and diamond Ge.", "Our list of phases has no other structure of this formula, so none was compared."], "values": {"formation_energy_eV_per_atom": -0.535, "energy_above_hull_meV_per_atom": 3, "cohesive_energy_eV_per_atom": 6.21, "band_gap_eV": 0.0, "states_at_fermi_level_per_eV_per_atom": 0.32, "unenhanced_sommerfeld_coefficient_mJ_per_K2_per_mol_of_atoms": 0.75, "density_g_per_cm3": 14.78, "volume_Å3_per_atom": 15.65, "magnetic_order": "none", "formation_energy_with_spin_orbit_eV_per_atom": -0.506, "band_gap_with_spin_orbit_eV": 0.0, "states_at_fermi_level_with_spin_orbit_per_eV_per_atom": 0.32, "dimensions_of_bonding": 3, "is_polar": false, "nearest_neighbours_Å": {"Ir–Ge": 2.44, "Y–Ge": 3.09}, "neighbours": {"Y": "6 Ge at 3.09 Å and 6 Ir at 3.13 Å", "Ir1": "5 Ge (1 at 2.49 and 4 at 2.57 Å) and 6 Ir (2 at 2.85 and 4 at 2.93 Å)", "Ir2": "4 Ge (2 at 2.44 and 2 at 2.56 Å), 6 Ir (2 at 2.90 and 4 at 2.93 Å) and 2 Y at 3.13 Å", "Ge1": "9 Ir (3 at 2.49 and 6 at 2.56 Å) [tricapped trigonal prism]", "Ge2": "6 Ir (2 at 2.44 and 4 at 2.57 Å), 2 Ge at 2.99 Å and 2 Y at 3.09 Å"}, "shortest_distances_of_other_pairs_Å": {"Y–Y": 3.88}, "lowest_mixture_of_other_formulas": [{"formula": "Y5Ir19Ge12", "space_group": "P-62m", "share_of_atoms": 0.654, "formation_energy_eV_per_atom": -0.672, "structure_is_by_analogy": true}, {"formula": "IrGe", "space_group": "Pnma", "share_of_atoms": 0.291, "formation_energy_eV_per_atom": -0.335, "structure_is_from": "the Materials Project"}, {"formula": "Ir", "share_of_atoms": 0.054}], "energy_above_that_mixture_meV_per_atom": 3}, "structure": {"cell": {"a": 7.162, "c": 3.876}, "sites": [["Y", "1a", 0, 0, 0], ["Ir", "3j", 0.5339, 0.4661, 0], ["Ir", "3k", 0.1985, 0.8015, 0.5], ["Ge", "1c", "1/3", "2/3", 0], ["Ge", "3k", 0.806, 0.194, 0.5]], "relaxed_in": "r²SCAN", "before_relaxation": {"source": "a guess, made by putting other elements into another crystal's structure, and relaxing or resizing it with learned potentials", "space_group": "P-6m2", "cell": {"a": 7.14, "c": 3.899}, "sites": [["Y", "1a", 0, 0, 0], ["Ir", "3j", 0.5343, 0.4657, 0], ["Ir", "3k", 0.1992, 0.8008, 0.5], ["Ge", "1c", "1/3", "2/3", 0], ["Ge", "3k", 0.8055, 0.1945, 0.5]]}}, "notes_on_the_results": {"notes": ["The relaxed crystal is itself among the listed phases, one built by analogy with a form of YIr₆Si₄.", "No lower state came from starting with parallel spins."]}, "run_times": {"relaxation_and_ground_state": ["The learned potential PET-MAD, first guess at the structure, which DFT may not use (11 atoms): 8 s on 4 vCPUs (AMD EPYC).", "Our DFT code, r²SCAN single point, 5 runs (11 atoms): from 14 s (225 k-points, light settings) to 26 s (637 k-points) on 4 vCPUs (AMD EPYC), summing to 1.8 min.", "Our DFT code, r²SCAN relaxation (11 atoms, 270 k-points, 5 steps): 10 s on 16 vCPUs (AMD EPYC).", "Our DFT code, r²SCAN single point with band energies (11 atoms, 360 k-points, bands at 128 k-points): 14 s on 16 vCPUs (AMD EPYC).", "Our DFT code, r²SCAN single point with density of states (11 atoms, 128 k-points, 1,024-point k-mesh for the density of states): 30 s on 4 vCPUs (AMD EPYC).", "Our DFT code, r²SCAN+SOC single point with density of states (11 atoms, 128 k-points, 1,024-point k-mesh for the density of states): 30 s on 16 vCPUs (AMD EPYC).", "Together these used 24 vCPU-minutes."]}}